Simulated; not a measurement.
{"formula": "Al2Np2O5", "space_group": "P4/mmm", "property": "effective masses", "method": {"name": "r²SCAN without spin–orbit coupling or phonons, as the bare bands' conductivity masses, averaged over each edge's carriers at 300 K", "program": "The DFT code and BoltzTraP2 26.3.1", "known_error": "We have no test on magnets or on bands as narrow as its electrons', whose masses depend strongly on the functional, and whose real carriers often hop as small polarons."}, "notes": ["A carrier's mass is the harmonic mean over directions.", "The distance to the next band is the least at one k-point, among the states within 0.1 eV of the edge.", "The masses are averaged over magnetic domains.", "The moments are held in their order, which a real crystal may have lost at 300 K. Another order, even of nearly the same energy, can halve or double a heavy mass.", "Values are capped at 50 mₑ. A heavier mass is only rough, and the interpolation's noise can make it far too light.", "In reality an actinide's 5f bands are much changed by spin–orbit coupling and by correlation, which are left out, so the figures for any edge that is made of them are only a rough guide.", "The remaining notes are on the crystal's structure and ground state.", "A partly filled 5f shell has several states in r²SCAN, and a calculation can end in one that is up to 0.1 eV per atom above the lowest, with another gap and another ranking of the magnetic orders.", "The ground state's moments on neptunium are the spins alone, without the orbital moments that spin–orbit coupling brings. The real moments on neptunium, and their order, may be quite different, or they may vanish.", "r²SCAN puts the filled 5f levels of neptunium too high and the empty ones too low, so the real gap may be much wider than r²SCAN's, as it was by 1.5 to 2 eV in our tests of three dioxides.", "With spin–orbit coupling a gap in r²SCAN is usually too narrow, so it needn't be nearer the real one than the gap without.", "r²SCAN can choose the wrong magnetic order, or give one to a crystal that really has none."], "caution": "The crystal's structure or ground state is in some doubt; see the notes after the results.", "values": {"electron_mass_mₑ": 7.1, "electron_masses_by_direction_mₑ": {"in the ab plane": 7.4, "along c": 6.5}, "electron_density_of_states_mass_mₑ": 7.1, "effective_density_of_conduction_states_at_300_K_per_cm3": 4.8e+20, "distance_to_the_next_conduction_band_of_its_spin_eV": 0.01, "hole_mass_mₑ": 1.2, "hole_masses_by_direction_mₑ": {"in the ab plane": 0.78, "along c": "over 50"}, "hole_density_of_states_mass_mₑ": 2.0, "effective_density_of_valence_states_at_300_K_per_cm3": 7.3e+19, "distance_to_the_next_valence_band_of_its_spin_eV": 0.22}, "structure": {"cell": {"a": 3.746, "c": 7.359}, "sites": [["Al", "2g", 0, 0, 0.2565], ["Np", "1c", 0.5, 0.5, 0], ["Np", "1d", 0.5, 0.5, 0.5], ["O", "1a", 0, 0, 0], ["O", "4i", 0, 0.5, 0.2529]], "relaxed_in": "r²SCAN", "starting_structure": "a calculated one from the Open Quantum Materials Database"}, "ground_state": {"method": "r²SCAN", "program": "dft", "energy_above_hull_meV_per_atom": 109, "magnetic_order": "antiferromagnetic"}, "notes_on_the_results": {"notes": ["Holes: 0.78 mₑ in the ab plane and 88 along c, with a harmonic mean of 1.17. Their density-of-states mass, with all bands and valleys, is 2.04 mₑ. At the edge's own wavevector, the next band of its spin lies 0.34 eV lower. Among the states within 0.1 eV of the edge, that vertical distance falls to about 0.22 eV.", "The magnetic cell is twice as large as the crystal's primitive cell. That folds the bands, so the next band can be the same one, brought from another wavevector.", "The remaining notes are on the crystal's structure and ground state.", "In its magnetic order, a distortion strains the crystal by up to 0.4% and shifts atoms by up to 0.02 Å, which is averaged out in the structure that is given."]}, "run_times": {"this_property": ["r²SCAN single point with band energies, 5 runs (18 atoms, 192 k-points, spin-polarised): from 56 s (bands at 60 k-points) to 1.8 min (bands at 320 k-points) on 16 vCPUs (Intel Xeon), summing to 6.8 min.", "BoltzTraP2, band interpolation and Boltzmann transport (18 atoms, 18 bands, 400 irreducible k-points): 11 s on 4 vCPUs (Intel Xeon).", "Together these used 1.8 vCPU-hours."]}}